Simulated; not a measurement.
{"formula": "In2MoTeO8", "space_group": "Cmmm", "property": "band gap", "method": {"name": "HSE06, without phonons or spin–orbit coupling, but for the values that name the coupling", "program": "dft", "known_error": "In our tests on 31 oxides and halides of Zn, Cd, Ga, In, Ge, Sn or Sb, HSE06's gap was nearly always narrower than the measured one, by 0.55 eV on average."}, "notes": ["HSE06's band edges were sought on its k-mesh, at points where the ground state's bands lie at or near their edges, and where its own levels pointed to a narrower gap. So a place that symmetry doesn't fix is usually taken from those bands, and is only rough.", "The change that spin–orbit coupling makes to the gap is from HSE06 made self-consistent with it.", "Coordinates of k are in the reciprocal axes of the conventional cell."], "caution": "The crystal's structure or ground state is in some doubt; see the notes after the results.", "structure": {"cell": {"a": 6.697, "b": 6.885, "c": 6.438}, "sites": [["In", "4k", 0, 0, 0.247], ["Mo", "2b", 0.5, 0, 0], ["Te", "2c", 0.5, 0, 0.5], ["O", "4g", 0.2154, 0, 0], ["O", "4h", 0.203, 0, 0.5], ["O", "8n", 0, 0.3183, 0.243]], "relaxed_in": "r²SCAN", "starting_structure": "a calculated one from the Alexandria database"}, "values": {"band_gap_eV": 0.3, "gap_type": "indirect", "valence_top_at": "zone-boundary point k = (0, 1, 0.5)", "conduction_bottom_at": "zone-boundary point k = (0, 0, 0.5)", "least_direct_gap_eV": 0.54, "least_direct_gap_at": "near k = (0, 0.7, 0.5)", "band_gap_with_spin_orbit_eV": 0.32, "least_direct_gap_with_spin_orbit_eV": 0.56}, "ground_state": {"method": "r²SCAN", "program": "dft", "energy_above_hull_meV_per_atom": 91, "band_gap_eV": 0.0, "band_gap_with_spin_orbit_eV": 0.0, "magnetic_order": "none"}, "notes_on_the_results": {"notes": ["The remaining notes are on the crystal's structure and ground state.", "The ground state's bands, in r²SCAN, touch or overlap only slightly, and that functional can close a real gap."]}, "run_times": {"this_property": ["HSE06 single point with band energies, 3 runs (12 atoms, 108 k-points): from 28 s (bands at 9 k-points) to 30 s (bands at 10 k-points) on 16 vCPUs (AMD EPYC), summing to 87 s.", "HSE06 single point (12 atoms, 108 k-points): 15 s on 16 vCPUs (AMD EPYC).", "HSE06+SOC single point with band energies, 3 runs (12 atoms, 108 k-points): from 3.2 min (bands at 10 k-points) to 3.6 min (bands at 9 k-points) on 16 vCPUs (AMD EPYC), summing to 10 min.", "Together these used 3.2 vCPU-hours."]}}